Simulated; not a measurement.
{"formula": "Ba6ZnN2", "space_group": "C2/m", "property": "relaxed structure and formation energy", "method": {"name": "r²SCAN+rVV10", "program": "dft"}, "notes": ["A learned potential took the relaxation's first steps, and DFT finished it. No distortion of lower symmetry was looked for, except any that an order of spins or orbitals brings, so the crystal may be unstable against one.", "The hull is built from a list of measured and predicted phases of these elements, in the same method. Most of those were relaxed by a learned potential and then loosely by DFT, which in a few left the potential's cell as it was.", "The states at the Fermi level are averaged over about 0.1 eV.", "A label such as Ba1 counts that element's sites, in the structure's order.", "The formation energy is relative to bcc Ba, hcp Zn and N₂ molecules.", "Our list of phases has no other structure of this formula, so none was compared."], "caution": "Some of these results are doubtful; see the notes after them.", "values": {"formation_energy_eV_per_atom": -0.375, "energy_above_hull_meV_per_atom": 97, "cohesive_energy_eV_per_atom": 3.11, "band_gap_eV": 0.0, "states_at_fermi_level_per_eV_per_atom": 0.32, "unenhanced_sommerfeld_coefficient_mJ_per_K2_per_mol_of_atoms": 0.76, "density_g_per_cm3": 4.07, "volume_Å3_per_atom": 41.62, "magnetic_order": "antiferromagnetic", "kind_of_order_is_decided_in_this_method": true, "net_moment_μB_per_formula_unit": 0.0, "dimensions_of_bonding": 3, "is_polar": false, "nearest_neighbours_Å": {"Ba–N": 2.5, "Ba–Zn": 3.39}, "neighbours": {"Ba1": "1 N at 2.50 Å and 1 Zn at 3.39 Å (N–Ba–Zn 135°)", "Ba2": "3 N (1 at 2.73 and 2 at 2.78 Å) [BaN₃, with angles of 102 and 151°]", "Ba3": "1 N at 2.51 Å and 2 Zn at 3.48 Å", "Zn": "6 Ba (2 at 3.39 and 4 at 3.48 Å) [octahedron, angles 79 to 101°]", "N": "5 Ba at 2.50 to 2.78 Å [NBa₅ square pyramid]"}, "shortest_distances_of_other_pairs_Å": {"Ba–Ba": 3.47}, "lowest_mixture_of_other_formulas": [{"formula": "Ba2N", "space_group": "R-3m", "share_of_atoms": 0.667, "formation_energy_eV_per_atom": -0.637, "structure_is_from": "the Materials Project"}, {"formula": "Ba2Zn", "space_group": "I4/mmm", "share_of_atoms": 0.333, "formation_energy_eV_per_atom": -0.144, "structure_is_from": "the Materials Project"}], "energy_above_that_mixture_meV_per_atom": 97}, "structure": {"cell": {"a": 14.369, "b": 5.38, "c": 10.174, "beta": 107.72}, "sites": [["Ba", "4i", 0.0586, 0, 0.7017], ["Ba", "4i", 0.2951, 0, 0.4301], ["Ba", "4i", 0.3451, 0, 0.8719], ["Zn", "2a", 0, 0, 0], ["N", "4i", 0.2152, 0, 0.6416]], "relaxed_in": "r²SCAN+rVV10", "before_relaxation": {"source": "a calculated one from the Alexandria database", "space_group": "C2/m", "cell": {"a": 15.065, "b": 5.301, "c": 10.382, "beta": 107.57}, "sites": [["Ba", "4i", 0.0664, 0, 0.7125], ["Ba", "4i", 0.3081, 0, 0.4463], ["Ba", "4i", 0.3454, 0, 0.8709], ["Zn", "2a", 0, 0, 0], ["N", "4i", 0.2172, 0, 0.6449]]}}, "notes_on_the_results": {"notes": ["Through their 1 N, Ba1 and Ba3 each share corners with 4 Ba (Ba–N–Ba 95 to 145°). Through its 3 N, Ba2 shares edges with 2 Ba, and corners with 8 Ba (Ba–N–Ba 95 to 151°). That count leaves out Zn.", "Only some starts reach its moments, and DFT often gives such a metal moments that the real one lacks, so this one's may not be real."], "on_the_method": {"known_error": "On compounds with a large volume per atom in our tests, it missed measured formation enthalpies by 0.06 eV per atom and volumes by 1.7% on average. Its competing phases and elements may have used any of our builds. Put on one zero, their energies agreed within 0.13 meV per atom in nine of ten, but about one magnetic run in fifty ended in another state."}}, "run_times": {"relaxation_and_ground_state": ["The learned potential PET-MAD, first guess at the structure, which DFT may not use (9 atoms): 14 s on 4 vCPUs (AMD EPYC).", "r²SCAN+rVV10 single point, 3 runs (9 atoms): from 14 s (98 k-points, light settings) to 45 s (30 k-points, spin-polarised) on 4 vCPUs (Intel Xeon), summing to 75 s.", "r²SCAN+rVV10 single point, 10 runs (light settings): from 7 s (9 atoms, 120 k-points) to 76 s (18 atoms, 60 k-points, spin-polarised) on 16 vCPUs, summing to 4.2 min.", "r²SCAN+rVV10 relaxation, 4 runs: from 15 s (9 atoms, 120 k-points, 8 steps) to 61 s (18 atoms, 60 k-points, spin-polarised, 6 steps) on 16 vCPUs, summing to 2.1 min.", "r²SCAN+rVV10 single point with band energies (18 atoms, 120 k-points, bands at 88 k-points, spin-polarised): 2.3 min on 16 vCPUs (Intel Xeon).", "Together these used 2.4 vCPU-hours."]}}